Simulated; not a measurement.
{"formula": "Ru2Ir", "space_group": "Cmcm", "property": "Mössbauer parameters", "of": {"nucleus": "99Ru"}, "method": {"name": "r²SCAN", "program": "dft", "known_error": "In our tests its isomer shifts missed 11 measured ones by 0.06 mm/s on average, of a range of 1.9."}, "notes": ["The parameters are for atoms at rest. Velocities are for the γ ray of 89.4 keV. The coupling is eQVzz, for the excited level's tabulated quadrupole moment Q of +231 mb (Stone, IAEA, INDC(NDS)-0833, 2021). A site's number counts its element's sites in the structure's order.", "The isomer shift is against Ru metal, from the density at the nucleus by a straight line that is fitted to the measured shifts of 11 sites. Four of those are complex ions, which we calculated in salts of our own choice. We haven't compared this nucleus's calculated couplings with measured ones.", "Spin–orbit coupling is left out, which can move the gradients at and beside Ir. In our tests it moved some heavy elements' by next to nothing, and Bi's in Bi₂Se₃ by over half."], "structure": {"cell": {"a": 2.714, "b": 14.119, "c": 4.296}, "sites": [["Ru", "4c", 0, 0.0563, 0.25], ["Ru", "4c", 0, 0.7217, 0.25], ["Ir", "4c", 0, 0.3886, 0.25]], "relaxed_in": "r²SCAN", "starting_structure": "a calculated one from the Alexandria database"}, "values": {"sites": {"Ru1": {"isomer_shift_mm_per_s": -0.09, "quadrupole_coupling_mm_per_s": 0.03}, "Ru2": {"isomer_shift_mm_per_s": -0.06, "quadrupole_coupling_mm_per_s": -0.04, "Vzz_1e21_V_per_m2": -0.47, "asymmetry": 0.4, "Vzz_axis": "along c"}}, "mean_isomer_shift_mm_per_s": -0.08}, "ground_state": {"method": "r²SCAN", "program": "dft", "energy_above_hull_meV_per_atom": 0, "magnetic_order": "none"}, "notes_on_the_results": {"notes": ["At Ru1, a coarser mesh of k-points changes the quadrupole coupling by 0.01 mm/s.", "So its gradient, in 10²¹ V/m², isn't given as a value: Vzz = +0.34 along a (towards a neighbouring Ru) and η = 0.65.", "By Löwdin's projections, Ru1's d orbitals hold 7.20 electrons, and dxy + dx²−y² − (dxz + dyz)/2 − dz² is −0.02, with z along the axis of Vzz; Ru2's d orbitals hold 7.19 electrons, and dxy + dx²−y² − (dxz + dyz)/2 − dz² is +0.03, with z along the axis of Vzz. These counts move charge from anions to cations, so they compare only between sites with like neighbours, and to about 0.03 electron. A positive imbalance makes Vzz more positive, but uneven p orbitals, which aren't counted, often outweigh it."]}, "run_times": {"this_property": ["r²SCAN single point with electric field gradients (6 atoms, 4,680 k-points): 16 s on 16 vCPUs (AMD EPYC).", "r²SCAN single point with electric field gradients (6 atoms, 2,250 k-points): 32 s on 4 vCPUs (AMD EPYC).", "r²SCAN single point (6 atoms, 1,080 k-points): 23 s on 4 vCPUs (AMD EPYC).", "Together these used 7.9 vCPU-minutes."]}}